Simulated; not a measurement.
{"formula": "RhAl2", "space_group": "Fd-3m", "property": "Bader charges", "method": {"name": "r²SCAN, with Bader's analysis of the density", "program": "our DFT code", "known_error": "In our tests on over 100 crystals, our DFT code's and VASP's mean charges of an element differed by 0.01 e in the median, and by about 0.3 e at most, in perchlorates, where our DFT code's match a calculation with all the electrons."}, "notes": ["Sites are numbered by element in the order of the structure's list, and are given only where an element's atoms differ by 0.05 e or more.", "A Bader charge is not an oxidation state: in a salt it's usually smaller, and in an alloy it also counts how the atoms share the space.", "Our own script averages the atoms' charges, and gives any maximum of the density on a bond between two like atoms of a non-metal or metalloid to those atoms.", "Electrons between the atoms, as in an electride, count as an atom's unless the density has a maximum there."], "values": {"mean_charges_e": {"Rh": -3.56, "Al": 1.78}, "charges_of_unlike_sites_e": {"Al1": 1.88, "Al2": 1.75}, "mean_basin_volumes_Å3": {"Rh": 29.8, "Al": 7.4}}, "structure": {"origin_choice": 2, "cell": {"a": 11.261}, "sites": [["Rh", "32e", 0.2229, 0.2229, 0.2229], ["Al", "16c", 0, 0, 0], ["Al", "48f", 0.4232, 0.125, 0.125]], "relaxed_in": "r²SCAN", "starting_structure": "a calculated one from the Alexandria database"}, "ground_state": {"method": "r²SCAN", "program": "our DFT code", "energy_above_hull_meV_per_atom": 33, "magnetic_order": "none"}, "run_times": {"this_property": ["Our DFT code, r²SCAN single point with Bader charges (24 atoms, 7×7×7 k-mesh): 28 s on 16 vCPUs (AMD EPYC)."]}}